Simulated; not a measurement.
{"property": "the formation energy and dipole of a step, from a vicinal face", "crystal": "hcp Ru", "terrace": "(10-10)", "step": "the step along [0001]", "vicinal_face": "(3-1-20)", "PBEsol_sizes_ang": {"terraces' width": 6.72, "step's period": 4.24, "step's height": 2.33}, "series": ["The step along [0001] on Ru(10-10), by the terraces' width", "The step along [0001] between (10-10) terraces, on the (3-1-20) faces of hcp crystals, by the crystal"], "method": "Plane-wave PAW DFT in VASP 6.6.1, in r²SCAN+rVV10, PBEsol, RPBE and LDA, with the dataset Ru (made for PBE), a cutoff of 400 eV and 0.3 eV of first-order Methfessel–Paxton smearing, from which the energies are extrapolated to none. In rVV10, b is 11.95. PBEsol relaxed the atoms, keeping their symmetry, until no force passed 0.010 eV/Å, with rough real-space projectors and 24 k-points in the whole zone. Each method's energy is a single point on that structure, stretched to the method's own bulk lattice, on 128 k-points in PBEsol and as dense a mesh in the others. Each slab's energy includes a small correction for the truncation of its Ewald sum. The runs have no spin. There is no spin–orbit, zero-point or thermal term. No reconstruction was tried, though some real faces and edges have one.", "definitions": "A vicinal face is a regular staircase of terraces and steps, each one layer high. The step's energy is the face's energy less that of its terraces, for each period or length of step, so it includes the steps' interaction at this spacing. The terraces' part is read from a straight line through the energies of relaxed flat slabs of 3 to 11 layers, whose single points have 936 k-points, at as many Ru atoms for the area projected on the terrace. That fit, and the mean that gives the terrace's work function, weight the thicker slabs more. A layer is a close pair of atomic planes, and the terrace ends in a whole pair. The edge can end at different rows of atoms, and 2 such endings are given, from the lowest in PBEsol up. The dipole is the fall in the work function from the flat terrace's, times the face's area for each period of step and the vacuum's permittivity, and is positive with its positive end outward. Each slab was cut from the bulk crystal with a centre of inversion, so that its two faces are alike, and no atom is held. Lengths are in Å, and atoms are listed from the outermost in. Neighbours are those within 3.15 Å as cut. An atom's move and the mean change in its distances to them are from the slab as cut. Its d centre is the mean energy of its filled d states, relative to the Fermi level.", "known_errors": "This method missed our check against 13 measured step energies, some of which are free energies at high temperature. r²SCAN+rVV10's median error was 17% (PBEsol 11%, LDA 14%, RPBE 41%), within our mark of 20%, but only 61% of clearly different pairs came in the right order, where we asked for 80%. Its eight values on Cu, Ag, Pt and Pb were all within 20%, and two on TiN(100) within 31%. On Nb(110) it was five times the measured value, whose surface probably held oxygen. Its dipoles were 28% under the measured one on Cu(111), and 76% under on Pt(111). In PBEsol tests, steps' energies on Cu(111), Cu(100), Ru(0001), Mo(110) and Ir(111) stayed within ±1.5% in slabs 16 to 24 Å thick. Al's were up to 17% higher at 18 Å than at 24 Å with a denser k-mesh and wider smearing, and their dipoles were up to 3.5 times as large, or of the other sign. From 24 to 36 Å, four of Al's then stayed within ±3%, though their dipoles still moved by 10 to 28%. One on Ir(110) varied by ±9% from 18 to 30 Å, one on Pb(100) by ±10% from 18 to 24 Å, and one on Pb(111) by ±13% from 18 to 36 Å. On wide terraces of Cu and Ag, a k-mesh 1.7 times as dense each way moved them by 1 to 3%. Relaxing in each method moved those on Cu, Ru, Mo and TiN(100) by at most 0.5%. None of 13 steps found a lower structure when shaken in a cell twice as long.", "endings": [{"ending": "the first, in which the atom with fewest neighbours is Ru, with 7", "step_energy_meV_per_period": {"r²SCAN+rVV10": 1148, "PBEsol": 1127, "RPBE": 952, "LDA": 1173}, "step_energy_meV_per_ang": {"r²SCAN+rVV10": 269.9, "PBEsol": 266.0, "RPBE": 221.4, "LDA": 278.1}, "agreement": "The methods agree on its sign, and their range is 20% of their mean.", "changes_in_PBEsol's_energy_per_period_in_numerical_checks": {"a slab about 13 Å thick in place of 18": "+2 meV (0%)", "a k-mesh about 1.25 times as coarse each way": "+1 meV (0%)", "the two flat slabs of the nearest thicknesses in place of the line through all": "+10 meV (1%)"}, "trial_with_spin": "In r²SCAN+rVV10, on the relaxation's k-mesh and begun with 1 μB on each transition-metal atom, the thinner slab kept up to 1.14 μB on an atom, and changed in energy by -171 meV for each period of step, with its terrace and all that lies beneath.", "vicinal_face's_surface_energy_J_per_m2": {"r²SCAN+rVV10": 3.957, "PBEsol": 3.813, "RPBE": 3.056, "LDA": 4.003}, "vicinal_face's_work_function_eV": {"r²SCAN+rVV10": 4.56, "PBEsol": 4.59, "RPBE": 4.32, "LDA": 4.84}, "step_dipole_debye_per_period": {"r²SCAN+rVV10": 0.244, "PBEsol": 0.241, "RPBE": 0.231, "LDA": 0.236}, "change_in_PBEsol's_dipole_on_the_thinner_slab": "-0.011 debye (5%)", "in_PBEsol": {"missing_neighbours_per_period_beyond_the_terraces'": 3.0, "estimate_from_the_terrace's_energy_and_square_roots_of_neighbour_counts_meV_per_period": 1354, "fall_in_the_step's_energy_by_relaxation_meV_per_period": 50, "slab": {"face": "(3-1-20)", "atoms": {"Ru": 38}, "thickness_in_the_terrace's_layers": 7.6, "cell_ang": [[4.235, 0.0, 0.0], [0.0, 7.108, 0.0], [0.0, 0.0, 28.1]], "upper_face's_atoms_that_lack_neighbours": ["Ru at 3.18 4.31 21.96; 7 neighbours; moved by +0.00 -0.01 -0.15; bonds -2.2%; d centre -2.57 eV", "Ru at 1.06 5.85 21.71; 7 neighbours; moved by +0.00 +0.01 -0.11; bonds -1.9%; d centre -2.53 eV", "Ru at 3.18 1.85 21.16; 8 neighbours; moved by +0.00 +0.07 -0.07; bonds -1.5%; d centre -2.67 eV", "Ru at 1.06 3.32 20.91; 10 neighbours; moved by +0.00 +0.02 -0.03; bonds -1.1%; d centre -3.14 eV", "Ru at 3.18 6.39 20.36; 11 neighbours; moved by +0.00 +0.05 +0.00; bonds -0.6%; d centre -3.24 eV", "Ru at 1.06 0.74 20.06; 11 neighbours; moved by +0.00 -0.02 +0.00; bonds -0.4%; d centre -3.17 eV"]}}}, {"ending": "the second, in which the atom with fewest neighbours is Ru, with 5", "step_energy_meV_per_period": {"r²SCAN+rVV10": 1151, "PBEsol": 1198, "RPBE": 952, "LDA": 1253}, "step_energy_meV_per_ang": {"r²SCAN+rVV10": 270.7, "PBEsol": 283.0, "RPBE": 221.4, "LDA": 297.0}, "agreement": "The methods agree on its sign, and their range is 26% of their mean.", "changes_in_PBEsol's_energy_per_period_in_numerical_checks": {"a slab about 13 Å thick in place of 18": "-2 meV (0%)", "a k-mesh about 1.25 times as coarse each way": "+1 meV (0%)", "the two flat slabs of the nearest thicknesses in place of the line through all": "+10 meV (1%)"}, "trial_with_spin": "In r²SCAN+rVV10, on the relaxation's k-mesh and begun with 1 μB on each transition-metal atom, the thinner slab kept up to 0.82 μB on an atom, and changed in energy by -36 meV for each period of step, with its terrace and all that lies beneath.", "vicinal_face's_surface_energy_J_per_m2": {"r²SCAN+rVV10": 3.959, "PBEsol": 3.851, "RPBE": 3.056, "LDA": 4.046}, "vicinal_face's_work_function_eV": {"r²SCAN+rVV10": 4.36, "PBEsol": 4.4, "RPBE": 4.14, "LDA": 4.66}, "step_dipole_debye_per_period": {"r²SCAN+rVV10": 0.4, "PBEsol": 0.39, "RPBE": 0.379, "LDA": 0.377}, "change_in_PBEsol's_dipole_on_the_thinner_slab": "-0.025 debye (6%)", "in_PBEsol": {"missing_neighbours_per_period_beyond_the_terraces'": 5.0, "estimate_from_the_terrace's_energy_and_square_roots_of_neighbour_counts_meV_per_period": 2312, "fall_in_the_step's_energy_by_relaxation_meV_per_period": 322, "slab": {"face": "(3-1-20)", "atoms": {"Ru": 38}, "thickness_in_the_terrace's_layers": 7.6, "cell_ang": [[4.235, 0.0, 0.0], [0.0, 7.108, 0.0], [0.0, 0.0, 29.0]], "upper_face's_atoms_that_lack_neighbours": ["Ru at 3.18 5.73 22.71; 5 neighbours; moved by +0.00 +0.15 -0.29; bonds -4.1%; d centre -2.45 eV", "Ru at 3.18 3.06 22.00; 8 neighbours; moved by +0.00 +0.01 -0.12; bonds -1.1%; d centre -2.64 eV", "Ru at 1.06 4.61 21.77; 9 neighbours; moved by +0.00 +0.04 -0.06; bonds -0.9%; d centre -2.92 eV", "Ru at 3.18 0.50 21.30; 9 neighbours; moved by +0.00 +0.00 +0.06; bonds -0.5%; d centre -2.95 eV", "Ru at 1.06 2.04 20.95; 10 neighbours; moved by +0.00 +0.01 +0.01; bonds -0.2%; d centre -3.00 eV", "Ru at 1.06 6.60 20.08; 11 neighbours; moved by +0.00 +0.00 +0.01; bonds +0.1%; d centre -3.10 eV"]}}}], "terrace's_surface_energy_J_per_m2": {"r²SCAN+rVV10": 3.547, "PBEsol": 3.401, "RPBE": 2.714, "LDA": 3.57}, "terrace's_work_function_eV": {"r²SCAN+rVV10": 4.86, "PBEsol": 4.89, "RPBE": 4.6, "LDA": 5.14}, "bulk_lattices_ang": {"r²SCAN+rVV10": {"a": 2.701, "c": 4.253}, "PBEsol": {"a": 2.687, "c": 4.235}, "RPBE": {"a": 2.728, "c": 4.299}, "LDA": {"a": 2.675, "c": 4.219}}, "doubts": ["Some of these results are doubtful; see the notes after them."], "notes_on_the_results": {"doubts": ["Of the first ending: In r²SCAN+rVV10, spin lowers the thinner slab by 171 meV for each period of step, so that method's values, which are without spin, aren't of its lowest state. The other methods weren't tried with spin.", "Of the second ending: In r²SCAN+rVV10, spin lowers the thinner slab by 36 meV for each period of step, so that method's values, which are without spin, aren't of its lowest state. The other methods weren't tried with spin."]}, "run_times": ["r²SCAN+rVV10 fit of a bulk lattice, in VASP (2 atoms): 517 s on 16 vCPUs (AMD EPYC).", "PBEsol fit of a bulk lattice, in VASP (2 atoms): 189 s on 16 vCPUs (AMD EPYC).", "RPBE fit of a bulk lattice, in VASP (2 atoms): 158 s on 16 vCPUs (AMD EPYC).", "LDA fit of a bulk lattice, in VASP (2 atoms): 156 s on 16 vCPUs (AMD EPYC).", "PBEsol relaxation of a slab, in VASP, 2 runs (38 atoms): 718 to 855 s each on 32 vCPUs (AMD EPYC).", "r²SCAN+rVV10 single point of a slab, in VASP, 2 runs (38 atoms): 1,638 to 1,642 s each on 32 vCPUs (AMD EPYC).", "PBEsol relaxation of a slab, in VASP, 11 runs (6 to 28 atoms): 118 to 2,044 s each on 16 vCPUs (AMD EPYC).", "r²SCAN+rVV10 single point of a slab, in VASP, 14 runs (6 to 28 atoms): 219 to 4,552 s each on 16 vCPUs (AMD EPYC, Intel Xeon).", "PBEsol single point of a slab, in VASP, 4 runs (38 atoms): 549 to 1,003 s each on 32 vCPUs (AMD EPYC).", "PBEsol single point of a slab, in VASP, 11 runs (6 to 28 atoms): 111 to 2,031 s each on 16 vCPUs (AMD EPYC, Intel Xeon).", "RPBE single point of a slab, in VASP, 2 runs (38 atoms): 842 to 949 s each on 32 vCPUs (AMD EPYC).", "RPBE single point of a slab, in VASP, 9 runs (6 to 22 atoms): 86 to 2,739 s each on 16 vCPUs (AMD EPYC).", "LDA single point of a slab, in VASP, 2 runs (38 atoms): 732 to 785 s each on 32 vCPUs (AMD EPYC).", "LDA single point of a slab, in VASP, 9 runs (6 to 22 atoms): 124 to 2,633 s each on 16 vCPUs (AMD EPYC, Intel Xeon)."]}